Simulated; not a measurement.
{"formula": "Ru5PtAl6", "space_group": "Immm", "property": "relaxed structure and formation energy", "method": {"name": "r²SCAN", "program": "dft", "known_error": "On alloys and other crystals with few anions or none in our tests, it missed measured formation enthalpies by 0.05 eV per atom and volumes by 1.5% on average. Its competing phases and elements may have used any of our builds. Put on one zero, their energies agreed within 0.13 meV per atom in nine of ten, but about one magnetic run in fifty ended in another state."}, "notes": ["A learned potential took the relaxation's first steps, and DFT finished it. No distortion of lower symmetry was looked for, except any that an order of spins or orbitals brings, so the crystal may be unstable against one.", "The values with spin–orbit coupling rest on a further run, with no atom moved. All the others leave it out.", "The hull is built from a list of measured and predicted phases of these elements, in the same method. Most of those were relaxed by a learned potential and then loosely by DFT, which in a few left the potential's cell as it was.", "In our tests the cohesive energies of 22 transition metals missed by 0.4 eV per atom on average, and a compound carries its elements' errors in proportion.", "The states at the Fermi level are averaged over about 0.1 eV.", "A label such as Ru1 counts that element's sites, in the structure's order.", "The formation energy is relative to hcp Ru, fcc Pt and fcc Al.", "Our list of phases has no other structure of this formula, so none was compared."], "values": {"formation_energy_eV_per_atom": -0.838, "energy_above_hull_meV_per_atom": 4, "cohesive_energy_eV_per_atom": 5.73, "band_gap_eV": 0.0, "states_at_fermi_level_per_eV_per_atom": 0.64, "unenhanced_sommerfeld_coefficient_mJ_per_K2_per_mol_of_atoms": 1.5, "density_g_per_cm3": 8.94, "volume_Å3_per_atom": 13.34, "magnetic_order": "none", "formation_energy_with_spin_orbit_eV_per_atom": -0.831, "band_gap_with_spin_orbit_eV": 0.0, "states_at_fermi_level_with_spin_orbit_per_eV_per_atom": 0.64, "dimensions_of_bonding": 3, "is_polar": false, "nearest_neighbours_Å": {"Ru–Al": 2.55, "Pt–Al": 2.63}, "neighbours": {"Ru1": "8 Al (4 at 2.55 and 4 at 2.60 Å), 2 Pt at 2.99 Å and 4 Ru at 3.00 Å", "Ru2": "8 Al (4 at 2.58 and 4 at 2.61 Å), 2 Pt at 2.95 Å and 4 Ru (2 at 2.99 and 2 at 3.02 Å)", "Ru3": "8 Al (4 at 2.56 and 4 at 2.57 Å) and 6 Ru (2 at 2.99, 2 at 3.00 and 2 at 3.02 Å)", "Pt": "8 Al (4 at 2.63 and 4 at 2.64 Å) and 6 Ru (4 at 2.95 and 2 at 2.99 Å)", "Al1": "6 Ru (2 at 2.55, 2 at 2.56 and 2 at 2.58 Å), 2 Pt at 2.63 Å and 5 Al (1 at 2.85 and 4 at 3.02 Å)", "Al2": "7 Ru at 2.56 to 2.61 Å, 1 Pt at 2.64 Å and 6 Al at 2.92 to 3.06 Å"}, "lowest_mixture_of_other_formulas": [{"formula": "Ru3PtAl4", "space_group": "R-3m", "share_of_atoms": 0.667, "formation_energy_eV_per_atom": -0.906, "structure_is_by_analogy": true}, {"formula": "RuAl", "space_group": "Pm-3m", "share_of_atoms": 0.333, "formation_energy_eV_per_atom": -0.712, "structure_is_from": "the Materials Project"}], "energy_above_that_mixture_meV_per_atom": 4}, "structure": {"cell": {"a": 4.226, "b": 5.981, "c": 12.669}, "sites": [["Ru", "2a", 0, 0, 0], ["Ru", "4i", 0, 0, 0.338], ["Ru", "4j", 0.5, 0, 0.1679], ["Pt", "2d", 0.5, 0, 0.5], ["Al", "4h", 0, 0.2613, 0.5], ["Al", "8l", 0, 0.2442, 0.1702]], "relaxed_in": "r²SCAN", "before_relaxation": {"source": "a calculated one from the Alexandria database", "space_group": "Immm", "cell": {"a": 4.258, "b": 6.035, "c": 12.745}, "sites": [["Ru", "2a", 0, 0, 0], ["Ru", "4i", 0, 0, 0.3379], ["Ru", "4j", 0.5, 0, 0.168], ["Pt", "2d", 0.5, 0, 0.5], ["Al", "4h", 0, 0.2611, 0.5], ["Al", "8l", 0, 0.2443, 0.1701]]}}, "notes_on_the_results": {"notes": ["The relaxed crystal is itself among the listed phases, one from Alexandria.", "No lower state came from starting with parallel or opposed spins."]}, "run_times": {"relaxation_and_ground_state": ["The learned potential PET-MAD, first guess at the structure, which DFT may not use (12 atoms): 10 s on 4 vCPUs (Intel Xeon).", "r²SCAN single point, 11 runs (12 atoms): from 9 s (192 k-points, light settings) to 25 s (192 k-points, spin-polarised, light settings) on 4 vCPUs (AMD EPYC), summing to 3.3 min.", "r²SCAN relaxation, 2 runs (12 atoms, 4 steps): 8 s (243 k-points) and 14 s (540 k-points) on 16 vCPUs (AMD EPYC).", "r²SCAN single point with band energies (12 atoms, 243 k-points, bands at 235 k-points): 12 s on 16 vCPUs (AMD EPYC).", "r²SCAN single point with density of states (12 atoms, 135 k-points, 1,080-point k-mesh for the density of states): 11 s on 16 vCPUs (AMD EPYC).", "r²SCAN+SOC single point with density of states (12 atoms, 135 k-points, 1,080-point k-mesh for the density of states): 27 s on 16 vCPUs (AMD EPYC).", "Together these used 33 vCPU-minutes."]}}